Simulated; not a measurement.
{"formula": "GeAs", "space_group": "I4mm", "property": "orbital make-up of the electronic states", "method": {"name": "r²SCAN, with Löwdin's projections of the states", "program": "our DFT code", "known_error": "In our tests on 61 crystals, our DFT code and VASP agreed within 0.05 eV on a centre and 1 point on a share nine times in ten, but another choice of orbitals often changes a share by 10 to 60% of itself, and typically moves a centre by 0.1 eV, or by 0.3 for an early metal's d and 0.7 for a metal's p."}, "notes": ["Our DFT code projects the states on free atoms' orbitals, made orthogonal by Löwdin's method, and our own script averages over energy, so counts and shares are approximate.", "A shell's centre is the mean energy of the middle 80% of its filled states, over all its element's atoms, and its marks are the means around their 10% and 90% points. Its count includes its share of the bonds, so a formally empty shell has one too.", "Energies are from the Fermi level, and states are counted down to −17 eV. A shell may have gaps between its marks, so its centre is a mean and needn't be a level. Weight in a distant band can pull a mark far out, and the centre too.", "Densities of states are of both spins, and are converged to about 5%, except beside narrow peaks and in dips. Those at the Fermi level are averaged over about 0.1 eV, so beside a steep edge they take in its tail.", "The rest of the states lies in shells that aren't named, such as most elements' outer s, or in no orbital, as between the atoms.", "The remaining notes are on the crystal's structure and ground state.", "A real form can lie above another if it is made at high pressure or temperature. DFT can also misrank two forms, as r²SCAN puts rutile above anatase, and hcp Co above bcc."], "structure": {"cell": {"a": 3.696, "c": 5.972}, "sites": [["Ge", "2a", 0, 0, 0], ["As", "2a", 0, 0, 0.4172]], "relaxed_in": "r²SCAN", "starting_structure": "a calculated one from the Materials Project"}, "values": {"filled_shells": {"Ge 4s": {"electrons_per_atom": 1.6, "centre_eV": -8.25, "lower_mark_eV": -12.8, "upper_mark_eV": -2.4}, "Ge 4p": {"electrons_per_atom": 2.4, "centre_eV": null, "lower_mark_eV": null, "upper_mark_eV": -1.1}, "As 4s": {"electrons_per_atom": 1.6, "centre_eV": -11.03, "lower_mark_eV": -13.4, "upper_mark_eV": -5.0}, "As 4p": {"electrons_per_atom": 3.4, "centre_eV": -3.71, "lower_mark_eV": -8.6, "upper_mark_eV": -1.1}}, "states_at_the_fermi_level_per_eV_per_atom": 0.24, "mean_states_per_eV_per_atom_in_ranges_from_the_fermi_level": {"−1.5 to 0 eV": 0.36, "−0.3 to 0 eV": 0.24, "0 to 0.3 eV": 0.23, "0 to 1.5 eV": 0.31}, "shares_at_the_fermi_level_percent": {"As 4p": 37, "Ge 4p": 36, "Ge 4s": 18, "As 4s": 6, "the rest": 3}, "states_at_the_fermi_level_per_eV_per_atom_of_its_element": {"Ge 4s": 0.085, "Ge 4p": 0.17, "As 4s": 0.031, "As 4p": 0.18}}, "ground_state": {"method": "r²SCAN", "program": "our DFT code", "energy_above_hull_meV_per_atom": 149, "magnetic_order": "none"}, "notes_on_the_results": {"notes": ["Part of Ge 4p lies far down, among the s bands, which pull its lower mark down to −11.8 eV, and can pull its centre too, which comes out at −4.32 eV, so neither is given as a value.", "Within 1.5 eV of the Fermi level the density of states, per eV and atom and averaged over about 0.1 eV, is highest (0.52) at the lower end of that range. Within 1.5 eV of the Fermi level it is lowest (0.23) at +0.05 eV.", "The remaining notes are on the crystal's structure and ground state.", "The crystal lies 149 meV per atom above another structure of this formula, one from the Materials Project in space group C2/m, whose strongest bonds, judged by their lengths, form layers."]}, "run_times": {"this_property": ["Our DFT code, r²SCAN single point with density of states (2 atoms, 12×12×12 k-mesh, 22×22×22 k-mesh for the density of states): 23 s on 4 vCPUs (AMD EPYC)."]}}